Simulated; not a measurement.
{"formula": "TiCoSb", "space_group": "F-43m", "property": "sound speeds, the Debye temperature, and rough estimates of the thermal conductivity", "method": {"name": "Christoffel's equation for sound, starting from the crystal as relaxed in AM05", "program": "VASP 6.6.1", "run_in": "AM05", "by_quantity": ["Debye temperature, longitudinal speed of sound, transverse speed of sound: AM05, from the elastic constants"], "in_general": "The elastic constants, from strained cells in the ground state's own method, give the speeds and the Debye temperature. Cahill's model gives the conductivity of a glass, and Slack's formula a rough one for the crystal, with no scattering calculated and the anharmonicity guessed from Poisson's ratio. In our test on 51 measured crystals, with r²SCAN's elastic constants, Slack's was typically off by a factor of 2.6, either way. The ground state's own program gives the stresses. Our own scripts fit the elastic constants to them, and apply the published formulas."}, "structure": {"cell": {"a": 5.813}, "sites": [["Ti", "4a", 0, 0, 0], ["Co", "4c", 0.25, 0.25, 0.25], ["Sb", "4b", 0.5, 0.5, 0.5]], "relaxed_in": "AM05", "starting_structure": "a calculated one from the Materials Project"}, "values": {"longitudinal_sound_speed_of_a_polycrystal_in_km/s": 5.88, "shear_sound_speed_of_a_polycrystal_in_km/s": 3.27, "Debye_mean_of_the_sound_speeds_in_km/s": 3.64, "highest_sound_speed_in_any_direction_in_km/s": 6.1, "lowest_sound_speed_in_any_direction_in_km/s": 3.09, "acoustic_impedance_of_a_polycrystal_in_MRayl": 45.4, "Debye_temperature_from_the_elastic_constants_in_K": 427, "least_lattice_thermal_conductivity_at_300_K_by_Cahill's_model_in_W/(m_K)": 0.94, "lattice_thermal_conductivity_at_300_K_by_Slack's_formula_in_W/(m_K)": 28.5}, "notes_on_the_results": {"notes": ["Sound, from the elastic constants by VASP's AM05: in a polycrystal 5.88 km/s lengthwise and 3.27 in shear, from a bulk modulus of 157 GPa, a shear modulus of 82.8 GPa and a density of 7.73 g/cm³. Its acoustic impedance is 45.4 MRayl.", "The three waves' speeds in km/s are 6.10, 3.09 and 3.09 along a. Over all directions they range from 3.09 to 6.10.", "Debye temperature: 427 K, from a mean speed of 3.64 km/s, which is over the single crystal's directions and weights the slowest waves most.", "Cahill's model gives 0.94 W/(m K) at 300 K for the conductivity that its lattice would have as a glass, which is roughly the least that it could have.", "Slack's formula gives 29 W/(m K) at 300 K, for 3 atoms in the primitive cell and a Grüneisen parameter of 1.63, which is only guessed from Poisson's ratio, 0.28. No scattering of phonons was calculated."]}, "run_times": {"this_calculation": ["The learned potential PET-OMat, finite-difference Hessian to precondition DFT's relaxation, 2 runs (3 atoms): 9 s each on 4 vCPUs (AMD EPYC).", "VASP, AM05 relaxation in a fixed cell for the elastic constants, 2 runs (3 atoms, 7×7×7 k-mesh, 3 steps): 39 to 62 s each on 16 vCPUs (AMD EPYC).", "Together these used 28 vCPU-minutes."]}}